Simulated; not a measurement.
{"formula": "BaYCrO4", "space_group": "Pnma", "property": "effective masses", "method": {"name": "r²SCAN+U without spin–orbit coupling or phonons, as the bare bands' conductivity masses, averaged over each edge's carriers at 300 K", "program": "The DFT code and BoltzTraP2 26.3.1"}, "notes": ["A carrier's mass is the harmonic mean over directions.", "The distance to the next band is the least at one k-point, among the states within 0.1 eV of the edge.", "The moments are held in their order, which a real crystal may have lost at 300 K. Another order, even of nearly the same energy, can halve or double a heavy mass.", "Values are capped at 50 mₑ. A heavier mass is only rough, and the interpolation's noise can make it far too light.", "These masses can depend strongly on the U, and with the same U two codes differed by a quarter in one of our tests. Real carriers in such a crystal may hop as small polarons, which are left out.", "Coordinates of k are in the reciprocal axes of the conventional cell.", "The remaining notes are on the crystal's structure and ground state.", "In our tests on oxides, the gap in r²SCAN with a U missed measured ones by 0.5 eV on average, and was about as often too wide as too narrow.", "r²SCAN+U can choose the wrong magnetic order, or give one to a crystal that really has none."], "caution": "Some of these results are doubtful; see the notes after them.", "values": {"electron_mass_mₑ": 5.2, "electron_masses_by_direction_mₑ": {"along b": 3.0, "along c": 4.1, "along a": "over 50"}, "electron_density_of_states_mass_mₑ": 4.4, "effective_density_of_conduction_states_at_300_K_per_cm3": 2.3e+20, "conduction_bottom_at": "zone-boundary point k = (0.5, 0, 0)", "distance_to_the_next_conduction_band_of_its_spin_eV": 0.02, "hole_mass_mₑ": 11, "hole_masses_by_direction_mₑ": {"along b": 5.9, "along c": 9.9, "along a": "over 50"}, "hole_density_of_states_mass_mₑ": 5.9, "effective_density_of_valence_states_at_300_K_per_cm3": 3.6e+20, "valence_top_at": "zone-boundary point k = (0.5, 0, 0)", "distance_to_the_next_valence_band_of_its_spin_eV": 0.0}, "structure": {"cell": {"a": 13.047, "b": 5.681, "c": 10.207}, "sites": [["Ba", "4c", 0.0837, 0.25, 0.1023], ["Ba", "4c", 0.2915, 0.25, 0.8254], ["Y", "4c", 0.0859, 0.25, 0.4856], ["Y", "4c", 0.3566, 0.25, 0.1916], ["Cr", "4c", 0.0347, 0.25, 0.7821], ["Cr", "4c", 0.3105, 0.25, 0.4761], ["O", "4c", 0.2116, 0.25, 0.3245], ["O", "4c", 0.4145, 0.25, 0.6191], ["O", "8d", 0.0043, 0.0106, 0.6423], ["O", "8d", 0.1109, -0.0007, 0.8709], ["O", "8d", 0.2198, 0.0136, 0.5617]], "relaxed_in": "r²SCAN+U (U = 1 eV on Cr)", "starting_structure": "a guess, made by putting other elements into another crystal's structure, and relaxing or resizing it with learned potentials"}, "ground_state": {"method": "r²SCAN+U", "program": "dft", "energy_above_hull_meV_per_atom": 0, "magnetic_order": "antiferromagnetic"}, "notes_on_the_results": {"notes": ["Electrons, whose edge lies at the zone-boundary point k = (0.5, 0, 0): 3.05 mₑ along b, 4.06 along c and 550 along a, with a harmonic mean of 5.21. Their density-of-states mass, with all bands and valleys, is 4.42 mₑ. At the edge's own wavevector, the next band of its spin lies 0.11 eV higher. Among the states within 0.1 eV of the edge, that vertical distance falls to about 0.02 eV.", "Holes, whose edge lies at the zone-boundary point k = (0.5, 0, 0): 5.92 mₑ along b, 9.86 along c and 330 along a, with a harmonic mean of 11.0. Their density-of-states mass, with all bands and valleys, is 5.86 mₑ. At the edge's own wavevector, the next band of its spin lies 0.10 eV lower. Among the states within 0.1 eV of the edge, that vertical distance falls to zero.", "The gap of these bands, 1.79 eV, is well under HSE06's, 3.11, but HSE06 can overstate the gaps of such compounds, so either may be the nearer."], "on_the_method": {"known_error": "We have no test on magnets or on bands as narrow as its electrons' and holes', whose masses depend strongly on the functional and the U, and whose real carriers often hop as small polarons."}}, "run_times": {"this_property": ["r²SCAN+U single point with band energies, 6 runs (56 atoms, 60 k-points, spin-polarised): from 2.1 min (bands at 25 k-points) to 6.3 min (bands at 134 k-points) on 16 vCPUs, summing to 25 min.", "BoltzTraP2, band interpolation and Boltzmann transport (56 atoms, 20 bands, 135 irreducible k-points): 5 s on 4 vCPUs (AMD EPYC).", "Together these used 6.6 vCPU-hours."]}}